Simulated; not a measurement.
{"formula": "Mn3RhP2", "space_group": "Pmc2_1", "property": "orbital make-up of the electronic states", "method": {"name": "r²SCAN, with Löwdin's projections of the states", "program": "our DFT code", "known_error": "In our tests on 61 crystals, our DFT code and VASP agreed within 0.05 eV on a centre and 1 point on a share nine times in ten, but another choice of orbitals often changes a share by 10 to 60% of itself, and typically moves a centre by 0.1 eV, or by 0.3 for an early metal's d and 0.7 for a metal's p."}, "notes": ["Our DFT code projects the states on free atoms' orbitals, made orthogonal by Löwdin's method, and our own script averages over energy, so counts and shares are approximate.", "A shell's centre is the mean energy of the middle 80% of its filled states, over all its element's atoms, and its marks are the means around their 10% and 90% points. Its count includes its share of the bonds, so a formally empty shell has one too.", "Energies are from the Fermi level, and states are counted down to −12 eV, or −17 for P 3p. A shell may have gaps between its marks, so its centre is a mean and needn't be a level. Weight in a distant band can pull a mark far out, and the centre too.", "Densities of states are of both spins, and are converged to about 5%, except beside narrow peaks and in dips. Those at the Fermi level are averaged over about 0.1 eV, so beside a steep edge they take in its tail.", "The rest of the states lies in shells that aren't named, such as most elements' outer s, or in no orbital, as between the atoms. Most metals' empty p shells aren't projected on, so their neighbours' counts and shares take in part of that weight.", "The remaining notes are on the crystal's structure and ground state.", "r²SCAN can give a metal moments that are too large, or that the real one lacks, and can choose the wrong order.", "r²SCAN's large moments on Mn made several metals' volumes over 5% too large in our tests."], "values": {"filled_shells": {"Mn 3d": {"electrons_per_atom": 5.7, "centre_eV": -2.99, "lower_mark_eV": -5.2, "upper_mark_eV": -0.9}, "Rh 4d": {"electrons_per_atom": 8.3, "centre_eV": -3.42, "lower_mark_eV": -6.1, "upper_mark_eV": -1.1}, "P 3p": {"electrons_per_atom": 4.0, "centre_eV": -5.03, "lower_mark_eV": -7.1, "upper_mark_eV": -1.3}}, "states_at_the_fermi_level_per_eV_per_atom": 0.47, "mean_states_per_eV_per_atom_in_ranges_from_the_fermi_level": {"−1.5 to 0 eV": 0.6, "−0.3 to 0 eV": 0.51, "0 to 0.3 eV": 0.36, "0 to 1.5 eV": 0.59}, "shares_at_the_fermi_level_percent": {"Mn 3d": 55, "Rh 4d": 19, "P 3p": 15, "the rest": 11}, "states_at_the_fermi_level_per_eV_per_atom_of_its_element": {"Mn 3d": 0.51, "Rh 4d": 0.52, "P 3p": 0.21}}, "structure": {"cell": {"a": 3.66, "b": 7.098, "c": 6.189}, "sites": [["Mn", "2a", 0, 0.0828, 0], ["Mn", "2a", 0, 0.3176, 0.3882], ["Mn", "2b", 0.5, 0.423, 0.06], ["Rh", "2b", 0.5, 0.1794, 0.6756], ["P", "2a", 0, 0.3771, 0.7726], ["P", "2b", 0.5, 0.1314, 0.2877]], "relaxed_in": "r²SCAN", "starting_structure": "a calculated one, made by putting other elements into a structure from the Materials Project or the Crystallography Open Database and relaxing it with the learned potential PET-OMat"}, "ground_state": {"method": "r²SCAN", "program": "our DFT code", "energy_above_hull_meV_per_atom": 7, "magnetic_order": "ferrimagnetic"}, "notes_on_the_results": {"notes": ["Within 1.5 eV of the Fermi level the density of states, per eV and atom and averaged over about 0.1 eV, is highest (0.89) at +0.80 eV. Within 1.5 eV of the Fermi level it is lowest (0.22) at +0.40 eV."]}, "run_times": {"this_property": ["Our DFT code, r²SCAN single point with density of states (12 atoms, 300 k-points, 1,980-point k-mesh for the density of states, spin-polarised): 2.3 min on 16 vCPUs (AMD EPYC)."]}}